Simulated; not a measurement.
{"step": "CH2CHC* → CHCHC* + H*", "face": "ε-TaN(10-11)", "about": "Part of a network of reactions for the thermal atomic layer deposition of TaN on itself. The slab was cut from the crystal at rev-vdW-DF2's lattice (a = 5.210, c = 2.913 Å), and is 9.2 Å thick, with its lowest 58% of atoms held and N outermost. In rev-vdW-DF2 it had the lowest surface energy of 12 endings with the film's own formula, of 4 low-index faces that aren't polar, each in its smallest cell. In rev-vdW-DF2's tests of this slab with Cl, CO and an adatom, a finer k-mesh than the energies' moved an energy of adsorption by up to 0.02 eV (0.7%), a wider cell (where the site was the same) by 0.006 eV (0.3%), and more held layers by 0.03 eV (1.1%), where the percentages are of those energies' mean size. Vibrations are taken on a rigid slab, so by the reduced mass the stretch of a bond to one of its N, other than H's, can be a quarter or more too low. The film is taken to be this form of the crystal, though it may grow in another, or be amorphous.", "method": "Plane-wave PAW DFT in our DFT code. rev-vdW-DF2 made the structures and vibrations, from starts that learned potentials proposed, and r²SCAN+rVV10, optB88-vdW and RPBE are single points on those structures. optB88-vdW is close kin to rev-vdW-DF2, so their agreement shows little, and RPBE has no dispersion, so it binds large fragments too weakly. A star marks what is adsorbed. Each fragment is alone in its cell on a clean face, where a film that grows is crowded and rough. Energies are electronic, with no zero-point energy unless they say so. The slab is Ta48N48, with its lowest 56 atoms held, in a cell of 1.12 nm² by 25 Å, with a dipole correction. Its k-mesh is 2×2 shifted for structures and 3×3 shifted for energies, which are extrapolated from a Gaussian smearing of 0.2 eV. Each energy had a search for lower electronic states. rev-vdW-DF2's also tested for a magnet, and the other methods have spin only where it found one. Wavenumbers are with the slab held still, so by the reduced mass the stretch of a bond to one of its atoms is too low, by up to about half where that atom is much the lighter. Reactants and products are each at their lowest found, and apart, from runs that aren't among those timed here. Atoms count as bonded within 1.22 times the sum of their covalent radii plus 0.1 Å, and hollows of different stacking aren't told apart.", "search": "The learned potential PET-MAD began 18 scans and 40 guesses with the bonds half made, and refined the lowest, which it also tried at 24 other places. Another learned potential climbed from 32 copies of the lowest tops. DFT tried 4 of the lowest paths, and a lower one may exist. Moves between sites and conformers are taken to be faster than the step. One calculator jumped between all these structures, which is the likely cause of any warning on its trajectory's energy.", "known_errors": ["Against 15 barriers of small molecules on Ru, Rh, Ir and NiAl, derived from measurements (three are those of functionals that match molecular beams, one of them RPBE), the mean absolute error was 0.41 eV (46% of the mean size) in rev-vdW-DF2, 0.50 (55%) in r²SCAN+rVV10, 0.35 (39%) in optB88-vdW and 0.16 (18%) in RPBE. On average rev-vdW-DF2 put the 7 from the gas 0.56 eV (77%) too low, the 5 splittings on the surface 0.29 eV (31%) too low and the 3 recombinations 0.28 eV (22%) too high. In rev-vdW-DF2, 29 differences between them of over 0.2 eV (0.87 on average) were 58% off, and 86% had the right sign. So rev-vdW-DF2 missed our pass mark (0.2 eV and 25%, with differences under 50% off and 85% right in sign). RPBE met it. Trends between faces are barely tested. No measured case had a halogen, a precursor or a large ligand, or was on Mo or a silicide.", "A random 162 steps were searched again on PET-MAD alone, about three times as hard and from another seed. In rev-vdW-DF2 its top was over 0.1 eV lower (about 14% of a typical barrier) in 24, and that much higher in 11. Only 10 of the lower ones were converged saddles that lead to the products, and those were at most 0.5 eV lower.", "As a test of the program alone, VASP made r²SCAN+rVV10 single points on the same structures for 1099 steps of smaller fragments without spin. Its barriers differed from our DFT code's by a mean 0.004 eV (0.6% of their mean size), and by at most 0.03."], "outcome": "The top is a saddle that was converged on DFT's forces, with a negative curvature along its mode. DFT relaxations from its two sides gave the structures before and after it. Those could stop at 0.05 eV/Å, so either may be a shelf and no true minimum.", "top_above_the_reactants_eV": {"rev-vdW-DF2": 1.18, "r²SCAN+rVV10": 1.32, "optB88-vdW": 1.19, "RPBE": 1.07, "range": "0.25 eV, 21% of their mean size (0.14 eV without RPBE)"}, "reaction_energy_eV": {"rev-vdW-DF2": -0.25, "r²SCAN+rVV10": -0.23, "optB88-vdW": -0.18, "RPBE": -0.16, "range": "0.09 eV, 44% of their mean size (0.07 eV without RPBE)", "signs": "agree"}, "rates": {"about": "By transition-state theory, at kT/h over the highest in free energy of the top and the two sides, with no tunnelling, diffusion or count of equivalent paths. Where two fragments meet, a constant is per site, and is to be multiplied by both coverages. The adsorbate's atoms vibrate harmonically on a rigid slab, with imaginary modes and those under 50 cm⁻¹ raised to that, which understates the entropy of what is loosely bound.", "°C": [200, 300, 400], "forward": {"rev-vdW-DF2_zero_point_change_to_the_top_eV": -0.14, "rev-vdW-DF2_prefactor_over_the_top_at_300_°C_per_s": "1.2e+13", "log10_rate_constant_per_s": {"rev-vdW-DF2": [1.9, 3.9, 5.3], "r²SCAN+rVV10": [0.4, 2.7, 4.3], "optB88-vdW": [1.8, 3.8, 5.3], "RPBE": [3.1, 4.9, 6.2], "range": [2.7, 2.2, 1.9], "range_without_RPBE": [1.5, 1.2, 1.0]}}, "backward": {"rev-vdW-DF2_zero_point_change_to_the_top_eV": -0.06, "rev-vdW-DF2_prefactor_over_the_top_at_300_°C_per_s": "2.9e+13", "log10_rate_constant_per_s": {"rev-vdW-DF2": [-1.3, 1.3, 3.2], "r²SCAN+rVV10": [-2.6, 0.3, 2.3], "optB88-vdW": [-0.7, 1.8, 3.6], "RPBE": [0.8, 3.1, 4.7], "range": [3.4, 2.8, 2.4], "range_without_RPBE": [1.9, 1.5, 1.3]}}}, "in_rev-vdW-DF2": {"apart": {"CH2CHC*": "C to 3 Ta; C to 2 Ta; C to 1 Ta", "CHCHC*": "C to 1 N and 2 Ta; C to 2 Ta (×2)", "H*": "H to 2 Ta"}, "along_the_path": {"before": {"eV_against_the_top_on_the_structures_mesh": -0.97, "parting_C4–H6_Å": 1.1, "bonded": "C to 3 Ta; C to 1 Ta (×2)"}, "top": {"eV_against_the_top_on_the_structures_mesh": 0.0, "parting_C4–H6_Å": 1.45, "bonded": "C to 3 Ta; C to 1 Ta; H to 1 N and 1 Ta"}, "after": {"eV_against_the_top_on_the_structures_mesh": -0.5, "parting_C4–H6_Å": 2.47, "bonded": "C to 3 Ta; C to 1 Ta; H to 1 N"}}, "at_the_top": {"bonds_to_the_slab_Å": {"C1–Ta(s)": [2.23, 2.27, 2.32], "C4–Ta(s)": [2.28], "H6–N(s)": [1.27], "H6–Ta(s)": [2.07]}, "own_bonds_Å": {"C1–C2": 1.45, "C2–H3": 1.1, "C2–C4": 1.39, "C4–H5": 1.1}, "bader_charge_e": -1.26, "bader_charges_e": {"C1": -1.1, "C2": -0.05, "H3": 0.02, "C4": -0.49, "H5": 0.02, "H6": 0.34}, "work_function_eV": {"clean": 4.28, "with_it": 4.26}, "d_band_centre_of_the_bonded_atoms_when_clean_eV": 0.9, "largest_move_of_a_slab_atom_Å": 0.17, "wavenumbers_cm-1": "1313i 185 205 320 369 428 458 654 711 925 1010 1104 1126 1226 1338 1443 2947 3031", "structure_Å": "C1 0.00 0.00 0.44; C2 -0.17 -0.81 1.64; H3 -0.48 -0.30 2.56; C4 0.04 -2.18 1.63; H5 -0.10 -2.73 2.56; H6 1.37 -2.17 1.05; Ta(s) 1.57 -0.45 -1.22; Ta(s) -1.81 -0.41 -0.80; Ta(s) 0.26 2.05 -0.50; Ta(s) 0.27 -3.05 -0.47; N(s) 2.08 -2.08 0.00"}}, "run_times": ["a search for a fragment's poses with the learned potential PET-MAD (102 atoms): 489 s on 16 vCPUs (AMD EPYC).", "a search for a step's saddles with the learned potential PET-MAD (102 atoms): 995 s on 16 vCPUs (AMD EPYC).", "rev-vdW-DF2 search for a saddle and its ends in our DFT code, with the learned potential PET-MAD choosing the steps, 2 runs (102 atoms): 1,766 to 2,284 s each on 16 vCPUs (Intel Xeon).", "rev-vdW-DF2 relaxation of a slab in our DFT code (96 atoms): 72 s on 16 vCPUs (AMD EPYC).", "rev-vdW-DF2 single point on a slab in our DFT code, with a search for lower electronic states, 3 runs (96 to 102 atoms): 51 to 1,028 s each on 16 vCPUs (AMD EPYC, Intel Xeon).", "r²SCAN+rVV10 single point on a slab in our DFT code, with a search for lower electronic states, 2 runs (96 to 102 atoms): 332 to 514 s each on 16 vCPUs (AMD EPYC, Intel Xeon).", "optB88-vdW single point on a slab in our DFT code, with a search for lower electronic states, 2 runs (96 to 102 atoms): 78 to 108 s each on 16 vCPUs (AMD EPYC).", "RPBE single point on a slab in our DFT code, with a search for lower electronic states, 2 runs (96 to 102 atoms): 100 to 153 s each on 16 vCPUs (AMD EPYC, Intel Xeon).", "searches for saddles and their ends with a learned potential, and not DFT (102 atoms): 34 s on one shared H100.", "rev-vdW-DF2 force constants of an adsorbate by finite differences in our DFT code (102 atoms): 974 s on 16 vCPUs (AMD EPYC)."]}